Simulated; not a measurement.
{"series": "SiH3N(C(CH3)(NCH3))(CH3)* → SiH2N(C(CH3)(NCH3))(CH3)* + H*, on the clean faces of conductors", "what_changes": "the face", "about": "These values are gathered from the members' own records, and the series may have further members that aren't given here. A pair of members is compared in the methods that have both. The methods disagree on it if two put it in opposite orders, each by more than any stated margin, and it's otherwise too close to tell if one is within that margin. Signs are counted likewise. A percentage is null where the mean size is within the margin. Agreement between methods doesn't show that they're right.", "quantities": [{"quantity": "the reaction's energy, in eV", "methods_and_checks": ["Plane-wave PAW DFT. rev-vdW-DF2 made the structures and vibrations, from starts that learned potentials proposed, and r²SCAN+rVV10, optB88-vdW and RPBE are single points on those structures. optB88-vdW is close kin to rev-vdW-DF2, so their agreement shows little, and RPBE has no dispersion, so it binds large fragments too weakly. A star marks what is adsorbed. Each fragment is alone in its cell on a clean face, where a film that grows is crowded and rough. Energies are electronic, with no zero-point energy unless they say so. Against 9 binding energies of H, O and small molecules on Ru, Rh and Ir, derived from measurements, the mean absolute error was 0.33 eV (29% of the mean size) in rev-vdW-DF2, 0.49 (43%) in r²SCAN+rVV10, 0.33 (29%) in optB88-vdW and 0.29 (25%) in RPBE. In rev-vdW-DF2, all of them were too strong. RPBE's error is mostly that of NH₃ and two alkanes, which it binds too weakly or not at all. In rev-vdW-DF2, 7 differences between them of over 0.2 eV (0.61 on average) were 25% off, and 100% had the right sign. So rev-vdW-DF2 missed our pass mark (0.2 eV and 25%, with differences under 50% off and 85% right in sign). Trends between faces are barely tested. No measured case had a halogen, a precursor or a large ligand, or was on Mo or a compound."], "members": [{"member": "CoSi(100)", "rev-vdW-DF2": -0.17, "r²SCAN+rVV10": -0.13, "optB88-vdW": -0.21, "RPBE": -0.19}, {"member": "CoSi₂(110)", "note": "SiH3N(C(CH3)(NCH3))(CH3)* is taken as it lands from the gas, with no full bond from its Si to the slab. A form with one may be much lower, and may be the one in which it lands on another face.", "rev-vdW-DF2": -1.42, "r²SCAN+rVV10": -1.72, "optB88-vdW": -1.3, "RPBE": -1.25}, {"member": "CoSi₂(111)", "note": "SiH3N(C(CH3)(NCH3))(CH3)* is taken as it lands from the gas, with no full bond from its Si to the slab. A form with one may be much lower, and may be the one in which it lands on another face.", "rev-vdW-DF2": -1.58, "r²SCAN+rVV10": -1.9, "optB88-vdW": -1.41, "RPBE": -1.52}, {"member": "CsCl-type RuSi(110)", "rev-vdW-DF2": -0.2, "r²SCAN+rVV10": -0.18, "optB88-vdW": -0.23, "RPBE": -0.2}, {"member": "Cu(111)", "rev-vdW-DF2": -0.63, "r²SCAN+rVV10": -0.6, "optB88-vdW": -0.68, "RPBE": -0.74}, {"member": "IrSi(011)", "note": "SiH3N(C(CH3)(NCH3))(CH3)* is taken as it lands from the gas, with no full bond from its Si to the slab. A form with one may be much lower, and may be the one in which it lands on another face.", "rev-vdW-DF2": -1.73, "r²SCAN+rVV10": -2.12, "optB88-vdW": -1.46, "RPBE": -1.67}, {"member": "MnP-type RhSi(011)", "note": "SiH3N(C(CH3)(NCH3))(CH3)* is taken as it lands from the gas, with no full bond from its Si to the slab. A form with one may be much lower, and may be the one in which it lands on another face. ", "rev-vdW-DF2": -1.39, "r²SCAN+rVV10": -1.59, "optB88-vdW": -1.22, "RPBE": -1.51}, {"member": "NiSi(010)", "rev-vdW-DF2": -0.87, "r²SCAN+rVV10": -1.09, "optB88-vdW": -0.92, "RPBE": -0.52}, {"member": "NiSi(111)", "rev-vdW-DF2": -0.77, "r²SCAN+rVV10": -0.86, "optB88-vdW": -0.8, "RPBE": -0.82}, {"member": "NiSi₂(111)", "note": "SiH3N(C(CH3)(NCH3))(CH3)* is taken as it lands from the gas, with no full bond from its Si to the slab. A form with one may be much lower, and may be the one in which it lands on another face.", "rev-vdW-DF2": -0.8, "r²SCAN+rVV10": -1.03, "optB88-vdW": -0.79, "RPBE": -0.84}, {"member": "Ru(10-15)", "rev-vdW-DF2": -0.28, "r²SCAN+rVV10": -0.3, "optB88-vdW": -0.3}, {"member": "ScSi(010)", "rev-vdW-DF2": -0.17, "r²SCAN+rVV10": -0.12, "optB88-vdW": -0.2, "RPBE": -0.25}, {"member": "δ-Ni₂Si(100)", "rev-vdW-DF2": -0.35, "r²SCAN+rVV10": -0.46, "optB88-vdW": -0.18, "RPBE": 0.05}]}, {"quantity": "the barrier, as the rise from the reactants to the highest of them, the top and the products, in eV"}]}